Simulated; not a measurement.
{"material": "amorphous Sn₀.₉Mg₀.₁O₁.₉ on GaN", "family": "amorphous insulators on GaN and silicon carbide", "design": {"channel": "GaN", "host": "Sn", "guest": "Mg", "share": 0.1, "nitrogen": 0}, "what": "one cell of amorphous Sn₀.₉Mg₀.₁O₁.₉", "formula": "Mg4Sn35O74", "method": "Quenched from the melt with the learned potential PET-MAD, which also gave the vibrations, and relaxed with its cell in r²SCAN (our DFT code). The gap with vibrations is from one snapshot, so its difference from the gap at rest is noisy. A gap is at Γ. It passes over one filled level for every 20 anions, and up to as many empty ones that are spread over fewer than ten atoms. The optical permittivity is from r²SCAN in VASP.", "check_against_measurements": {"summary": "Barriers for holes were compared with 18 photoemission values from three groups, mostly of simple oxides on GaN. A change of insulator within one group's values was 0.63 eV off, against 1.03 eV for predicting no change, but among the metal oxides alone it was hardly better than predicting no change. Barriers for electrons failed the same check (1.6 eV off, no better than no change), and oxynitrides, the interface's own dipole and the other properties are unchecked.", "properties": {"barrier for holes": {"bar": "missed, with an error in a change of 0.63 eV, where 0.5 was allowed and predicting no change gives 1.03", "least_change_taken_as_resolved": "0.65 eV"}}, "failed": {"barrier for electrons": "an error in a change of 1.63 eV, against a bar of 0.50 and 1.60 for predicting no change"}}, "known_limit": "Against 12 measured cases on GaN and SiC, ten of this method's conduction edges were within about 0.8 eV, as often high as low. MgO's was about 3 eV too low, and that of an oxide of Al and Ti 1.5 eV too high. So a change in the barrier for electrons between insulators was no better than predicting none.", "caveats": ["By our own rule, a cell is partly crystallised if its cations' strongest Bragg peak is over half a perfect crystal's. Glassy ones have 0.15 to 0.4 of it, and some lie between.", "The hybrid's gaps of these glasses can miss those of real films by about 2 eV either way. Silica's is 9.9 eV against a measured 8.9 (Afanas'ev and Stesmans, 2000), and MgO's barriers on GaN are 2.3 eV for holes and 0.1 for electrons, against a measured 1.2 and 2.8 (Supardan and colleagues, 2019)."], "quench_ps": 14.7, "partly_crystallised": false, "density_g_cm3": 5.614, "optical_permittivity_zz": 3.732, "gap_ev": {"r2scan": 1.82, "hse06": 2.847, "dielectric_dependent_pbe0": 3.746, "dielectric_dependent_pbe0_with_vibrations": 3.321}, "cations": {"Mg": {"anions_around": 5.0, "median_bond_angstrom": 2.075}, "Sn": {"anions_around": 5.514, "median_bond_angstrom": 2.054}}, "largest_force_left_ev_angstrom": 0.011, "structure_from_learned_potential": {"lattice_angstrom": [[11.715, 0.0, 0.0], [0.0, 11.715, 0.0], [0.0, 0.0, 11.715]], "sites_fractional": [["O", 0.936, 0.7849, 0.6966], ["O", 0.2601, 0.7334, 0.8119], ["O", 0.0952, 0.2375, 0.2082], ["Sn", 0.0101, 0.5017, 0.9226], ["O", 0.4511, 0.1326, 0.6305], ["Sn", 0.1014, 0.0165, 0.9631], ["Sn", 0.5268, 0.2651, 0.7074], ["O", 0.4374, 0.4108, 0.6531], ["O", 0.7565, 0.7479, 0.8746], ["O", 0.8523, 0.2746, 0.1961], ["O", 0.1473, 0.1469, 0.4359], ["O", 0.111, 0.9569, 0.3383], ["O", 0.9019, 0.5394, 0.6416], ["O", 0.6217, 0.9036, 0.7773], ["O", 0.4498, 0.268, 0.4383], ["Sn", 0.1899, 0.6889, 0.4972], ["Sn", 0.3673, 0.7779, 0.6792], ["Sn", 0.5825, 0.7787, 0.8947], ["O", 0.6737, 0.5324, 0.7028], ["Sn", 0.3012, 0.6372, 0.9618], ["O", 0.5096, 0.6985, 0.7494], ["Sn", 0.1081, 0.2179, 0.5785], ["Sn", 0.3383, 0.9135, 0.0243], ["Sn", 0.3374, 0.421, 0.4928], ["O", 0.6019, 0.6234, 0.9719], ["O", 0.1974, 0.9849, 0.1075], ["O", 0.83, 0.5369, 0.879], ["O", 0.8547, 0.7694, 0.1013], ["Sn", 0.3353, 0.0738, 0.7547], ["O", 0.5997, 0.8198, 0.0889], ["O", 0.7513, 0.7427, 0.5963], ["O", 0.2181, 0.7734, 0.0384], ["Mg", 0.5148, 0.6514, 0.4762], ["O", 0.6482, 0.292, 0.5896], ["O", 0.2163, 0.3469, 0.6029], ["O", 0.9611, 0.0667, 0.1385], ["Sn", 0.7517, 0.0576, 0.3793], ["O", 0.5727, 0.3919, 0.255], ["Sn", 0.8049, 0.6487, 0.7368], ["O", 0.3602, 0.6567, 0.5588], ["O", 0.0619, 0.4132, 0.7866], ["Mg", 0.9688, 0.2637, 0.8224], ["O", 0.0725, 0.7388, 0.2177], ["O", 0.7001, 0.5884, 0.1696], ["O", 0.5891, 0.163, 0.1165], ["Sn", 0.913, 0.8105, 0.5216], ["Sn", 0.0431, 0.1099, 0.3049], ["Sn", 0.039, 0.7156, 0.0575], ["Mg", 0.1813, 0.9801, 0.5047], ["O", 0.0029, 0.8866, 0.0093], ["O", 0.6279, 0.0453, 0.5061], ["O", 0.3789, 0.5215, 0.8725], ["Sn", 0.7787, 0.6327, 0.0244], ["O", 0.4007, 0.3155, 0.0648], ["Sn", 0.9784, 0.2421, 0.0892], ["Sn", 0.523, 0.2459, 0.9704], ["O", 0.3513, 0.9861, 0.4459], ["O", 0.4087, 0.9259, 0.7364], ["O", 0.3623, 0.8677, 0.1959], ["O", 0.0251, 0.7132, 0.4514], ["O", 0.928, 0.3514, 0.9683], ["O", 0.1553, 0.5559, 0.0091], ["O", 0.7831, 0.9996, 0.6705], ["O", 0.0013, 0.1636, 0.695], ["Sn", 0.6617, 0.8931, 0.5931], ["Sn", 0.6898, 0.2867, 0.1815], ["O", 0.7533, 0.4347, 0.4536], ["O", 0.9391, 0.5714, 0.0671], ["O", 0.2713, 0.7769, 0.3718], ["O", 0.8879, 0.053, 0.8636], ["O", 0.4081, 0.2108, 0.8341], ["Sn", 0.4095, 0.4164, 0.1954], ["O", 0.8219, 0.3163, 0.7551], ["Sn", 0.0759, 0.4747, 0.6233], ["O", 0.531, 0.9954, 0.3051], ["Sn", 0.6039, 0.3588, 0.4305], ["O", 0.2643, 0.017, 0.9028], ["O", 0.7456, 0.9881, 0.2201], ["Sn", 0.9545, 0.0026, 0.7098], ["O", 0.4936, 0.4914, 0.4509], ["O", 0.3052, 0.4116, 0.3214], ["O", 0.0838, 0.9349, 0.8019], ["O", 0.1273, 0.6303, 0.6575], ["Sn", 0.5525, 0.6657, 0.1522], ["O", 0.2081, 0.8305, 0.6062], ["O", 0.6653, 0.3429, 0.0232], ["Sn", 0.4721, 0.1025, 0.4596], ["O", 0.0642, 0.1785, 0.9491], ["Sn", 0.1008, 0.7674, 0.7568], ["O", 0.6664, 0.208, 0.3431], ["O", 0.571, 0.374, 0.8366], ["O", 0.4224, 0.774, 0.9621], ["O", 0.7174, 0.9864, 0.0013], ["O", 0.0079, 0.9518, 0.5572], ["Sn", 0.4319, 0.8582, 0.3578], ["Sn", 0.5899, 0.9908, 0.1353], ["Sn", 0.7221, 0.0321, 0.8348], ["Sn", 0.8071, 0.3928, 0.6079], ["O", 0.7807, 0.8977, 0.451], ["Mg", 0.7443, 0.3862, 0.882], ["O", 0.9041, 0.1181, 0.3994], ["O", 0.4064, 0.5768, 0.126], ["O", 0.4735, 0.0126, 0.0124], ["O", 0.0193, 0.6801, 0.8831], ["O", 0.6232, 0.1667, 0.8381], ["O", 0.9843, 0.3468, 0.5548], ["Sn", 0.511, 0.5232, 0.77], ["Sn", 0.8567, 0.9373, 0.0902], ["O", 0.1861, 0.5187, 0.4807], ["O", 0.2124, 0.0894, 0.6427], ["Sn", 0.1902, 0.8534, 0.2314], ["O", 0.5197, 0.7159, 0.3168], ["O", 0.5181, 0.8206, 0.5249]]}, "structure_after_r2scan": {"lattice_angstrom": [[11.689, 0.122, 0.137], [0.122, 11.895, 0.046], [0.137, 0.046, 11.567]], "sites_fractional": [["O", 0.9348, 0.7744, 0.6983], ["O", 0.257, 0.7402, 0.8193], ["O", 0.0976, 0.2294, 0.2088], ["Sn", 0.0159, 0.5037, 0.9276], ["O", 0.4462, 0.1392, 0.6251], ["Sn", 0.1011, 0.01, 0.9606], ["Sn", 0.5218, 0.2658, 0.7035], ["O", 0.4345, 0.4127, 0.6496], ["O", 0.7567, 0.7451, 0.8766], ["O", 0.8509, 0.2689, 0.1907], ["O", 0.147, 0.1429, 0.4356], ["O", 0.1152, 0.9539, 0.3424], ["O", 0.9017, 0.539, 0.6351], ["O", 0.6199, 0.9023, 0.7804], ["O", 0.4522, 0.2687, 0.4347], ["Sn", 0.1947, 0.6895, 0.5033], ["Sn", 0.3667, 0.7805, 0.6846], ["Sn", 0.5835, 0.7754, 0.8964], ["O", 0.6759, 0.529, 0.7188], ["Sn", 0.3011, 0.6413, 0.9674], ["O", 0.5104, 0.6986, 0.7505], ["Sn", 0.1118, 0.2213, 0.5765], ["Sn", 0.3398, 0.9147, 0.027], ["Sn", 0.3407, 0.4186, 0.4886], ["O", 0.6023, 0.6223, 0.9762], ["O", 0.1943, 0.983, 0.1072], ["O", 0.8364, 0.5383, 0.8824], ["O", 0.8523, 0.7697, 0.1038], ["Sn", 0.3372, 0.0741, 0.7524], ["O", 0.5966, 0.82, 0.0877], ["O", 0.75, 0.7415, 0.5985], ["O", 0.2179, 0.7716, 0.0526], ["Mg", 0.5154, 0.6503, 0.4738], ["O", 0.6487, 0.2936, 0.5882], ["O", 0.2191, 0.3456, 0.5979], ["O", 0.9596, 0.0622, 0.1422], ["Sn", 0.7538, 0.0565, 0.3807], ["O", 0.575, 0.3893, 0.2493], ["Sn", 0.8075, 0.647, 0.7375], ["O", 0.3645, 0.6599, 0.5648], ["O", 0.0635, 0.4177, 0.785], ["Mg", 0.9683, 0.2702, 0.8228], ["O", 0.0608, 0.749, 0.2256], ["O", 0.6996, 0.5908, 0.1756], ["O", 0.5891, 0.1607, 0.1107], ["Sn", 0.9146, 0.8103, 0.5251], ["Sn", 0.0452, 0.103, 0.3056], ["Sn", 0.0362, 0.7142, 0.0649], ["Mg", 0.1814, 0.9801, 0.5091], ["O", 0.0027, 0.8838, 0.0101], ["O", 0.6249, 0.0419, 0.5049], ["O", 0.375, 0.5269, 0.872], ["Sn", 0.7814, 0.6336, 0.0288], ["O", 0.4014, 0.3181, 0.0629], ["Sn", 0.9839, 0.2365, 0.0889], ["Sn", 0.5231, 0.2465, 0.9655], ["O", 0.3514, 0.9873, 0.4513], ["O", 0.4138, 0.9305, 0.7175], ["O", 0.3627, 0.871, 0.1986], ["O", 0.0305, 0.7127, 0.4575], ["O", 0.9476, 0.3544, 0.9741], ["O", 0.1579, 0.558, 0.0142], ["O", 0.7819, 0.9958, 0.6693], ["O", 0.9953, 0.1715, 0.6893], ["Sn", 0.6598, 0.8905, 0.5934], ["Sn", 0.6892, 0.2808, 0.1731], ["O", 0.7553, 0.4334, 0.449], ["O", 0.9402, 0.5719, 0.0746], ["O", 0.2733, 0.7754, 0.3736], ["O", 0.8809, 0.0611, 0.8614], ["O", 0.4036, 0.2083, 0.8346], ["Sn", 0.4122, 0.4186, 0.1918], ["O", 0.8223, 0.3245, 0.7551], ["Sn", 0.0779, 0.4782, 0.6212], ["O", 0.5244, 0.998, 0.3025], ["Sn", 0.6077, 0.3569, 0.4267], ["O", 0.2648, 0.0045, 0.8962], ["O", 0.7426, 0.9856, 0.2227], ["Sn", 0.9527, 0.0134, 0.7077], ["O", 0.496, 0.4911, 0.4458], ["O", 0.3048, 0.4098, 0.3185], ["O", 0.0759, 0.9345, 0.7998], ["O", 0.1319, 0.6281, 0.6651], ["Sn", 0.5514, 0.6668, 0.1527], ["O", 0.207, 0.8295, 0.6107], ["O", 0.6662, 0.3398, 0.0139], ["Sn", 0.4709, 0.1031, 0.4537], ["O", 0.0627, 0.1694, 0.9445], ["Sn", 0.0976, 0.7683, 0.7591], ["O", 0.6679, 0.2057, 0.3407], ["O", 0.5598, 0.3731, 0.8331], ["O", 0.4208, 0.776, 0.9612], ["O", 0.7193, 0.9827, 0.0021], ["O", 0.0077, 0.9487, 0.5598], ["Sn", 0.431, 0.8602, 0.3611], ["Sn", 0.5887, 0.9904, 0.1334], ["Sn", 0.7179, 0.03, 0.8341], ["Sn", 0.8137, 0.3924, 0.602], ["O", 0.7847, 0.897, 0.451], ["Mg", 0.7285, 0.4064, 0.8671], ["O", 0.9039, 0.1166, 0.4021], ["O", 0.4059, 0.579, 0.1271], ["O", 0.4726, 0.0123, 0.0113], ["O", 0.0212, 0.6809, 0.8898], ["O", 0.6193, 0.1648, 0.8317], ["O", 0.9902, 0.352, 0.55], ["Sn", 0.5046, 0.5242, 0.764], ["Sn", 0.8573, 0.9353, 0.0938], ["O", 0.193, 0.5225, 0.482], ["O", 0.2084, 0.0914, 0.6478], ["Sn", 0.19, 0.8481, 0.2323], ["O", 0.516, 0.7173, 0.3159], ["O", 0.5224, 0.8189, 0.52]]}, "run_times": ["r²SCAN and HSE06 on the channel's crystal in our DFT code (4 atoms): 11 s on 16 vCPUs (Intel Xeon).", "melt, quench and vibrations of the glass with PET-MAD, 6 runs (113 atoms): 1,860 to 3,031 s each on 4 vCPUs (AMD EPYC).", "r²SCAN relaxation of the glass in our DFT code, 5 runs (113 atoms): 324 to 1,145 s each on 16 vCPUs (Intel Xeon).", "levels of the glass in our DFT code, once with HSE06 and twice with dielectric-dependent PBE0, 5 runs (113 atoms): 511 to 1,048 s each on 16 vCPUs (Intel Xeon).", "r²SCAN relaxation of the glass in our DFT code, with no result: 767 s on 16 vCPUs (Intel Xeon).", "melt and quench of the insulator on the channel with PET-MAD, 10 runs (293 atoms): 598 to 2,781 s each on 16 vCPUs (AMD EPYC, Intel Xeon).", "r²SCAN relaxation of the stack in our DFT code, 10 runs (383 atoms): 411 to 1,651 s each on 16 vCPUs (Intel Xeon)."]}